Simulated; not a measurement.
{"formula": "Ca4Pd3Ag", "space_group": "P4/mmm", "property": "electric field gradients and quadrupole couplings", "method": {"name": "r²SCAN", "program": "our DFT code", "known_error": "In our tests on 74 crystals, 83 quadrupole couplings of various elements lay typically 10% from the measured ones, and within 25% four times in five, though small ones can be far off."}, "notes": ["The gradients are for atoms at rest. Vzz is the tensor's principal value of largest size. A coupling is the size of eQVzz/h, for the isotope's tabulated quadrupole moment Q (Stone, IAEA, INDC(NDS)-0833, 2021). A site's number counts its element's sites in the structure's order."], "caution": "Some of these results are doubtful; see the notes after them.", "values": {"sites": {"Ca": {"Vzz_1e21_V_per_m2": -0.4, "asymmetry": 0.66, "Vzz_axis": "at right angles to c", "isotope": "43Ca", "quadrupole_coupling_size_MHz": 0.399, "highest_NQR_line_MHz": 0.082}, "Pd1": {"Vzz_1e21_V_per_m2": -0.55, "asymmetry": 0.0, "isotope": "105Pd", "quadrupole_coupling_size_MHz": 8.77, "highest_NQR_line_MHz": 2.63}, "Pd2": {"Vzz_1e21_V_per_m2": -1.47, "asymmetry": 0.0, "isotope": "105Pd", "quadrupole_coupling_size_MHz": 23.4, "highest_NQR_line_MHz": 7.03}, "Pd3": {"Vzz_1e21_V_per_m2": 0.94, "asymmetry": 0.0, "isotope": "105Pd", "quadrupole_coupling_size_MHz": 14.9, "highest_NQR_line_MHz": 4.48}, "Ag": {"Vzz_1e21_V_per_m2": null}}}, "structure": {"cell": {"a": 5.017, "c": 7.104}, "sites": [["Ca", "4i", 0, 0.5, 0.2414], ["Pd", "1a", 0, 0, 0], ["Pd", "1b", 0, 0, 0.5], ["Pd", "1c", 0.5, 0.5, 0], ["Ag", "1d", 0.5, 0.5, 0.5]], "relaxed_in": "r²SCAN", "starting_structure": "a calculated one from the Alexandria database"}, "ground_state": {"method": "r²SCAN", "program": "our DFT code", "energy_above_hull_meV_per_atom": 24, "magnetic_order": "none"}, "notes_on_the_results": {"notes": ["In 10²¹ V/m², Vzz comes out as −0.19 (asymmetry 0.00) at Ag. That isn't given as a value, since it changes much with the k-points.", "At Ca, a coarser mesh of k-points changes the gradient by 10%.", "The gradient at Pd1, Pd2 and Pd3 is what is left of large parts that cancel. In our repeats of gradients over 0.3 × 10²¹ V/m² that passed our other checks, our DFT code's and VASP's sizes differed by over a quarter at 3 of 36 sites of Pd and 12 of 55 of Pt.", "At Pd1, Pd2 and Pd3, a coarser mesh of k-points may change the gradient by up to a quarter, or by 0.04 × 10²¹ V/m² where it is small."]}, "run_times": {"this_property": ["Our DFT code, r²SCAN single point with electric field gradients (8 atoms, 2,048 k-points): 15 s on 16 vCPUs (AMD EPYC).", "Our DFT code, r²SCAN single point with electric field gradients (8 atoms, 972 k-points): 23 s on 4 vCPUs (AMD EPYC).", "Together these used 5.5 vCPU-minutes."]}}